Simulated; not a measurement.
{"formula": "BiMnFeCmO6", "space_group": "P2_1", "property": "Bader charges", "method": {"name": "r²SCAN+U (U = 1.7 eV on Mn and 2.5 eV on Fe), with Bader's analysis of the density", "program": "our DFT code", "known_error": "In our tests on over 100 crystals, our DFT code's and VASP's mean charges of an element differed by 0.01 e in the median, and by about 0.3 e at most, in perchlorates, where our DFT code's match a calculation with all the electrons."}, "notes": ["A Bader charge is not an oxidation state: in a salt it's usually smaller, and in an alloy it also counts how the atoms share the space.", "Our own script averages the atoms' charges, and gives any maximum of the density on a bond between two like atoms of a non-metal or metalloid to those atoms.", "The values leave out spin–orbit coupling.", "The remaining notes are on the crystal's structure and ground state.", "Nearly all the compounds of Cm from which the hull is built are copies of like elements' compounds, so a missing competing phase is likelier than usual.", "In our tests on oxides, the gap in r²SCAN with a U missed measured ones by 0.5 eV on average, and was about as often too wide as too narrow.", "r²SCAN+U can choose the wrong magnetic order, or give one to a crystal that really has none."], "values": {"mean_charges_e": {"Bi": 1.97, "Mn": 1.96, "Fe": 1.5, "Cm": 2.13, "O": -1.26}, "mean_basin_volumes_Å3": {"Bi": 16.5, "Mn": 6.7, "Fe": 8.7, "Cm": 16.1, "O": 11.6}}, "structure": {"cell": {"a": 5.345, "b": 5.657, "c": 7.792, "beta": 89.55}, "sites": [["Bi", "2a", 0.2395, 0, -0.0045], ["Mn", "2a", 0.2513, 0.4509, 0.2534], ["Fe", "2a", 0.2497, 0.4512, 0.7507], ["Cm", "2a", 0.2659, 0.8919, 0.4988], ["O", "2a", 0.0479, 0.7655, 0.7868], ["O", "2a", 0.0678, 0.7375, 0.2045], ["O", "2a", 0.1596, 0.4807, 0.4888], ["O", "2a", 0.3464, 0.4193, 0.0141], ["O", "2a", 0.442, 0.1717, 0.3048], ["O", "2a", 0.4571, 0.1443, 0.7049]], "relaxed_in": "r²SCAN+U (U = 1.7 eV on Mn and 2.5 eV on Fe)", "starting_structure": "a guess, made by putting other elements into another crystal's structure, with its cell estimated from like compounds, by learned potentials and a fit to DFT's volumes"}, "ground_state": {"method": "r²SCAN+U", "program": "our DFT code", "energy_above_hull_meV_per_atom": 69, "magnetic_order": "ferrimagnetic"}, "run_times": {"this_property": ["Our DFT code, r²SCAN+U single point with Bader charges (20 atoms, 192 k-points, spin-polarised): 2.4 min on 16 vCPUs (Intel Xeon)."]}}